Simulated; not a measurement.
{"formula": "Tl2AlF5", "space_group": "Cmcm", "property": "electric field gradients and quadrupole couplings", "method": {"name": "r²SCAN", "program": "dft", "known_error": "In our tests on 74 crystals, 83 quadrupole couplings of various elements lay typically 10% from the measured ones, and within 25% four times in five, though small ones can be far off."}, "notes": ["The gradients are for atoms at rest. Vzz is the tensor's principal value of largest size. A coupling is the size of eQVzz/h, for the isotope's tabulated quadrupole moment Q (Stone, IAEA, INDC(NDS)-0833, 2021). A site's number counts its element's sites in the structure's order.", "Spin–orbit coupling is left out, which can move the gradients at and beside Tl. In our tests it moved some heavy elements' by next to nothing, and Bi's in Bi₂Se₃ by over half.", "We haven't compared a gradient at Tl with measurement, so the known error doesn't cover it.", "The remaining notes are on the crystal's structure and ground state.", "Without spin–orbit coupling, the gap in r²SCAN of a halide of Tl or Pb is typically about 10% too narrow.", "With spin–orbit coupling a gap in r²SCAN is usually too narrow, so it needn't be nearer the real one than the gap without."], "caution": "The crystal's structure or ground state is in some doubt; see the notes after the results.", "values": {"sites": {"Tl": {"Vzz_1e21_V_per_m2": 6.97, "asymmetry": 0.25}, "Al": {"Vzz_1e21_V_per_m2": 2.54, "asymmetry": 0.0, "Vzz_axis": "along c (towards a neighbouring F)", "isotope": "27Al", "quadrupole_coupling_size_MHz": 8.99, "highest_NQR_line_MHz": 2.7}, "F1": {"Vzz_1e21_V_per_m2": 10.5, "asymmetry": 0.0}, "F2": {"Vzz_1e21_V_per_m2": 5.11, "asymmetry": 0.05}, "F3": {"Vzz_1e21_V_per_m2": 5.11, "asymmetry": 0.04}}}, "structure": {"cell": {"a": 8.831, "b": 8.831, "c": 7.456}, "sites": [["Tl", "8g", 0.2494, 0.252, 0.25], ["Al", "4a", 0, 0, 0], ["F", "4c", 0, 0.0042, 0.25], ["F", "8e", 0.203, 0, 0], ["F", "8f", 0, 0.203, 0.5048]], "relaxed_in": "r²SCAN", "starting_structure": "a measured one from the Crystallography Open Database"}, "ground_state": {"method": "r²SCAN", "program": "dft", "energy_above_hull_meV_per_atom": 12, "magnetic_order": "none"}, "notes_on_the_results": {"notes": ["Among the atoms of Al, Vzz lies along 2 different directions.", "By Löwdin's projections, Al's p orbital along the axis of Vzz holds 0.38 electrons, and the two across it 0.39 each on average. These counts move charge from anions to cations, so they compare only between sites with like neighbours, and to about 0.03 electron. In our tests an imbalance of under 0.2 electron followed the gradient poorly.", "The remaining notes are on the crystal's structure and ground state.", "The crystal's relaxation moved far from the starting structure.", "Its volume ends 6% smaller and its cell's b ends 12% shorter than in the measured structure from which it began, which is beyond the usual error.", "The crystal's structure is within 0.1 Å of space group P4/mmm."]}, "run_times": {"this_property": ["r²SCAN single point with electric field gradients (16 atoms, 144 k-points): 13 s on 4 vCPUs (AMD EPYC).", "r²SCAN single point (16 atoms, 144 k-points): 24 s on 4 vCPUs (AMD EPYC).", "Together these used 2.5 vCPU-minutes."]}}